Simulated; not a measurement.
{"formula": "NiCu", "space_group": "Pmma", "property": "magnetic moments under pressure", "method": {"name": "r²SCAN, from cells of slightly less and more volume with the shape and atoms relaxed, at 0 K", "program": "dft", "known_error": "In our tests of r²SCAN on three strongly magnetic metals, the net moment's fall with pressure was within 12% of the measured one in two of them, but three times too small in YFe₂, and in 29 crystals whose d ln m/d ln V was 1 or more, another meta-GGA found no magnetic order in half, and typically differed by a factor of two in the rest."}, "caution": "The crystal's structure or ground state is in some doubt; see the notes after the results.", "structure": {"cell": {"a": 4.08, "b": 2.485, "c": 4.315}, "sites": [["Ni", "2e", 0.25, 0, 0.1591], ["Cu", "2f", 0.25, 0.5, 0.6632]], "relaxed_in": "r²SCAN", "starting_structure": "a calculated one from the Open Quantum Materials Database"}, "values": {"log_moment_slope_with_log_volume": 2.58, "hydrostatic_bulk_modulus_GPa": 187}, "ground_state": {"method": "r²SCAN", "program": "dft", "energy_above_hull_meV_per_atom": 83, "magnetic_order": "antiferromagnetic", "kind_of_order_is_decided_in_this_method": false}, "notes_on_the_results": {"notes": ["With 2% less and more volume (steps of 0.02 in ln V), and the shape and atoms relaxed, in the same magnetic order, the pressure changes by +3.94 and −3.56 GPa, which is a bulk modulus of 187 GPa. Each 1% of volume changes a by 0.32%, b by 0.35% and c by 0.33%.", "The integral of the spin density's size, which is 0.26 μB per atom, changes by −5.13% when squeezed and by +5.21% when stretched, so d ln m/d ln V is 2.58.", "The remaining notes are on the crystal's structure and ground state.", "Another structure of this formula, one from the Materials Project in space group R-3m, lies 44 meV per atom below the crystal.", "The magnetic order is undecided, since the lowest states are too close to rank with confidence. DFT often gives a metal weak moments that the real one lacks, so this one's may not be real."]}, "run_times": {"this_property": ["r²SCAN relaxation in a fixed cell, 8 runs (8 atoms, 1,008 k-points, spin-polarised): from 13 s (1 step) to 34 s (4 steps) on 16 vCPUs (Intel Xeon), summing to 2.8 min."]}}